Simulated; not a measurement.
{"defect": "Si in place of Hf", "place": "0.8 Å into the amorphous SiO₂ from interface 2, the first interface of SiO₂ with Hf₀.₅Zr₀.₅O₂", "stack": "Hf₀.₅Zr₀.₅O₂/SiO₂ on Si(001)", "series": ["Si on the Hf site of amorphous Hf₀.₅Zr₀.₅O₂ in a stack of Hf₀.₅Zr₀.₅O₂/SiO₂ on Si(001), by its depth at interface 2, the first interface of SiO₂ with Hf₀.₅Zr₀.₅O₂"], "model": "The clean cell has 289 atoms and is 10.9 × 10.9 Å in the plane. It repeats 16 Å of Si, 6 Å of amorphous SiO₂, 10 Å of amorphous Hf₀.₅Zr₀.₅O₂ and 6 Å of amorphous SiO₂, with no vacuum. The cell is a periodic stack of 16 Å of Si(001), at its own r²SCAN lattice in the plane, and 10 Å of amorphous Hf₀.₅Zr₀.₅O₂, of about 7.5 g/cm³, with 6 Å of amorphous SiO₂ between them on each side. The channel's two faces have 24 Si–O and 4 Si–H bonds, and 2 Si–Si between their own atoms. The film has just enough oxygen to close every shell. The learned potentials NEP89 and PET-MAD melted the film and cooled it over about 160 ps, with restraints that kept the faces' chosen bonds, the layers and a small dipole, and kept it from crystallising. It was chosen from several such quenches for a clean gap and a weak field in the channel, in r²SCAN, as HfO₂/SiO₂ on Si(001), whose elements were then changed. r²SCAN made and undid 12 defects in it, to let it settle, and relaxed its atoms and its period. A real interface has many local structures, and this is only one model.", "method": "Plane-wave PAW DFT in our DFT code, with waves that fade out about a cutoff of 510 eV and end at 561, the one k-point (¼, ¼, ¼) and 0.01 eV of Gaussian smearing. The meta-GGA r²SCAN and the screened hybrid HSE06 each relaxed all the atoms, at a fixed lattice. The learned potential PET-MAD, which knows no charge, relaxed 48 starts near this site and proposed 14 forms. Rough neutral single points, and then the relaxed states' orbitals, suggested which charges could be stable with the Fermi level between about -1.6 and 2.7 eV on HSE06's scale below. No charge past ±4 was tried, nor past ±2 in a cell that differs from the clean one only by an O atom or an added H. r²SCAN relaxed the likeliest forms, and some that were built by rule, with the charge 0, −1 or −2. In each charge that it held, it also relaxed any new form among the lowest two that another learned potential found from those forms and 32 or more distortions. That search had two rounds, whose starts and forms are counted together, repeats included. The second had more and other distortions, and handed up to twice as many forms to r²SCAN. HSE06 relaxed the lowest of them and further starts, with the charge 0, −1 or −2. Each charge's lowest state was then solved again, in every functional, with a free spin and a search for lower electronic states. A charge counts only if it stays at the defect. Its periodic images are removed by this study's own solution of Komsa and Pasquarello's model, with a Gaussian charge and a fitted dipole between layers of calculated permittivity, lined up at the far atoms. As a check, HSE06 relaxed each state again in a cell of twice the area, without that search. A layer's band edges are calculated apart, in the same functional on a k-mesh, and lined up by the potential at its inner atoms. They are the bulk material's, and lack a thin layer's confinement, though a monolayer's are those of the lone sheet. A crystal's have r²SCAN's shift from spin–orbit coupling, which nothing else has, and a glass's lie in the tails of its bands. No energy has vibrations or temperature.", "known_errors": "Against 10 measured levels of dangling bonds at Si and SiC under SiO₂, HSE06 was 0.58 eV off on average (28% of the gap). That failed our check, as it did no better between like cases than predicting no change. On Si its +1/0 levels were on average 0.31 eV too low (28%), and its 0/−1 levels 0.13 eV too high (12%). On SiC those of a C adatom over a second-layer C, which may not be the measured centre, were 2.01 eV too high (62%). Against 46 measured levels of main-group defects in bulk crystals, placed in the middle of such stacks' channels, HSE06 gave a value for 43, and was 0.13 eV off on average (7% of the gap). That missed our marks, but beat predicting no change between like cases. Against 24 measured levels of transition metals placed likewise, HSE06 was 0.18 eV off on average (13% of the gap). That passed our check. Against 9 measured levels in insulators, which are less surely assigned, HSE06 gave a value for 7, and was 0.54 eV off on average (8% of the insulator's calculated gap), mostly too low. That missed our marks, but beat predicting no change between like cases. Against 36 measured valence offsets at insulators, HSE06 was 0.73 eV off on average (36% of their size), mostly too low. That missed our marks, but beat predicting no change between like cases. HSE06's isotropic hyperfine couplings were a median of 22% from 9 measured ones. That missed our marks, but beat predicting no change between like cases. This stack's HSE06 barrier for holes from Si into amorphous SiO₂, as a mean over its interfaces, is 0.60 eV (13%) under the median of 4 laboratories' measurements. This stack's HSE06 barrier for electrons from the valence edge of Si into amorphous SiO₂, as a mean over its interfaces, is 0.63 eV (15%) under the median of 2 laboratories' measurements. A 4×4 k-mesh moved r²SCAN's formation energies of seven defects by up to 0.03 eV (about 1%) in a stack on Si that is 12 Å wide, and a Si vacancy's by 0.18 eV (about 5%) in one of 11 Å. The search for forms had one round unless the method says two, and it can miss a lower one, above all in a glass. After one round, a harder search put some charge over 0.1 eV lower in r²SCAN in 18 of 70 random defects, by 0.55 eV on average (19% of those formation energies) and up to 1.3. After two, a third round did so in 8 of 50 others, by 0.47 eV on average (23% of those formation energies) and up to 1.0. A state with fewer than two unpaired electrons had our DFT code's light search for lower electronic states, and its standard one lowered none of 180 such states. In 139 defects, VASP's r²SCAN levels on the same structures differed by 0.02 eV on average (0.8% of the first layer's HSE06 gap).", "notes": ["In HSE06's charge 0 the stack has rebonded well beyond the defect, and an atom over 5 Å away has moved by over 1 Å. Its energy and levels include that rearrangement.", "In HSE06's charge 0 the atoms that have moved or rebonded reach nearly or right across the cell, so that form may need its own periodic images. ", "The defect may have further levels in its own layer's wider gap, since a charge whose orbital lies in the bands of Si can't be kept on it here.", "At a level outside the gap of Si, one of the two charges would in time give its carrier to those bands. It stays at the defect here, since this thin cell's gap is wider or its own atoms hold it."], "conventions": "Edges, levels and orbitals count from each functional's own valence edge of Si, where that layer comes nearest to the defect. A formation energy has the Fermi level there, and exchanges atoms with Si and hcp Hf. A solid element has its r²SCAN structure, a dense k-mesh, and no spin unless it's Cr, Mn, Fe, Co or Ni. A hybrid's energy for a metal is a doubtful zero, as the program often warned there of an unstable state, and its search lowered Co and Ni by 0.1 to 0.3 eV an atom. Atoms keep their numbers in the clean stack. The near atoms' places count from the defect's centre, with z across the layers. Each is at its periodic image nearest that, so a bond may cross the cell's edge. An IAO charge is an atom's charge in our DFT code's intrinsic atomic orbitals. A distortion includes any shift of whole layers against each other, which so small a cell can exaggerate.", "the_site_in_the_clean_stack_in_HSE06": {"atoms": [{"atom": "Hf140", "bonds_angstrom": ["O 1.958", "O 2.011", "O 2.023", "O 2.025", "O 2.170"], "iao_charge": 1.69}]}, "band_edges_eV": {"HSE06": {"Si": {"valence": 0.0, "conduction": 1.13}, "amorphous SiO₂": {"valence": -3.54, "conduction": 3.94}, "amorphous Hf₀.₅Zr₀.₅O₂": {"valence": -3.1, "conduction": 2.2}}, "HISS": {"Si": {"valence": 0.0, "conduction": 1.41}, "amorphous SiO₂": {"valence": -4.05, "conduction": 4.5}, "amorphous Hf₀.₅Zr₀.₅O₂": {"valence": -3.53, "conduction": 2.57}}, "TASK": {"Si": {"valence": 0.0, "conduction": 1.0}, "amorphous SiO₂": {"valence": -3.29, "conduction": 5.21}, "amorphous Hf₀.₅Zr₀.₅O₂": {"valence": -2.84, "conduction": 2.16}}, "r²SCAN": {"Si": {"valence": 0.0, "conduction": 0.76}, "amorphous SiO₂": {"valence": -2.94, "conduction": 3.42}, "amorphous Hf₀.₅Zr₀.₅O₂": {"valence": -2.63, "conduction": 1.59}}, "G₀W₀ from HSE06, in the bulk crystal, on HSE06's scale, with no like correction to the defect's levels": {"known_error": "G₀W₀'s edges aren't shown to be better than the hybrids'. It has no vertex terms or vibrations, its gap of Si is 1.41 eV, or 26% over the 1.12 measured at room temperature, and a start from r²SCAN made seven crystals' gaps 6 to 15% narrower.", "Si": {"valence": -0.55, "conduction": 0.86}}}, "lowest held charges as the Fermi level rises through the gap of Si": {"HSE06": ["0"], "HISS": ["0"], "TASK": ["0"], "r²SCAN": ["0"]}, "charge_transition_levels": [{"charges": "0/−1", "eV": {"HSE06": 2.52, "HISS": 2.72, "TASK": 2.96, "r²SCAN": 2.04}, "against Si": {"over the conduction edge": ["HSE06", "HISS", "TASK", "r²SCAN"]}, "in_HSE06": {"both_charges_can_be_the_lowest": false, "mass_weighted_distortion_angstrom_root_u": 23.0, "note": "The two charges differ in their bonds, so the distortion and any relaxation energy include that rebonding, which may have a barrier.", "note_on_the_distortion": "Its largest move is O193's, about 6 Å from the defect, and may be a rearrangement of the stack's own. The atoms within 5 Å of the defect give 13.9 Å√u.", "from the edges of Si, eV": {"over_valence": 2.52, "under_conduction": -1.4}, "from the edges of amorphous SiO₂, eV": {"over_valence": 6.06, "under_conduction": 1.41}, "from the edges of amorphous Hf₀.₅Zr₀.₅O₂, eV": {"over_valence": 5.63, "under_conduction": -0.32}}}, {"charges": "0/−2", "eV": {"HSE06": 1.66, "HISS": 1.9, "TASK": 1.95, "r²SCAN": 1.37}, "against Si": {"over the conduction edge": ["HSE06", "HISS", "TASK", "r²SCAN"]}, "in_HSE06": {"both_charges_can_be_the_lowest": true, "mass_weighted_distortion_angstrom_root_u": 25.0, "note": "The two charges differ in their bonds, so the distortion and any relaxation energy include that rebonding, which may have a barrier.", "from the edges of Si, eV": {"over_valence": 1.66, "under_conduction": -0.54}, "from the edges of amorphous SiO₂, eV": {"over_valence": 5.2, "under_conduction": 2.27}, "from the edges of amorphous Hf₀.₅Zr₀.₅O₂, eV": {"over_valence": 4.77, "under_conduction": 0.54}}}, {"charges": "−1/−2", "eV": {"HSE06": 0.81, "HISS": 1.09, "TASK": 0.95, "r²SCAN": 0.7}, "against Si": {"in the gap": ["HSE06", "HISS", "TASK", "r²SCAN"]}, "in_HSE06": {"both_charges_can_be_the_lowest": false, "that without the shift of the whole Si against the rest": 11.1, "note": "The two charges differ in their bonds, so the distortion and any relaxation energy include that rebonding, which may have a barrier.", "from the edges of Si, eV": {"over_valence": 0.81, "under_conduction": 0.32}, "from the edges of amorphous SiO₂, eV": {"over_valence": 4.34, "under_conduction": 3.13}, "from the edges of amorphous Hf₀.₅Zr₀.₅O₂, eV": {"over_valence": 3.91, "under_conduction": 1.4}, "eV in a cell of twice the area": 0.79}}], "U = E(q+1) + E(q−1) − 2E(q), in eV, by q": {"−1": {"HSE06": -1.72, "HISS": -1.62, "TASK": -2.01, "r²SCAN": -1.34}}, "charge_states": [{"charge": "0", "formation_energy_eV": {"HSE06": 2.38, "HISS": 2.61, "r²SCAN": 2.59}, "in_HSE06": {"net_spin_moment_mu_B": 0, "atoms": [{"atom": "Si290", "bonds_angstrom": {"O201": 1.615, "O173": 1.621, "O286": 1.639, "O252": 1.687}, "bond_angles_degrees": [102.6, 103.3, 105.8, 110.5, 113.6, 120.8], "iao_charge": 1.8}, {"atom": "Hf123", "bonds_angstrom": {"O265": 2.029, "O218": 2.07, "O142": 2.081, "O261": 2.122, "O270": 2.137, "O247": 2.209}, "iao_charge": 1.55, "iao_charge_in_the_clean_stack": 1.6}, {"atom": "O193", "bonds_angstrom": {"Zr174": 2.01, "Hf204": 2.049, "Zr283": 2.409}, "bond_angles_degrees": [99.9, 115.0, 130.2], "iao_charge": -0.81, "iao_charge_in_the_clean_stack": -0.79}, {"atom": "O149", "bonds_angstrom": {"Zr283": 1.943, "Hf141": 1.998}, "bond_angles_degrees": [168.1], "iao_charge": -0.75, "iao_charge_in_the_clean_stack": -0.73}, {"atom": "Hf268", "bonds_angstrom": {"O197": 1.987, "O244": 2.052, "O270": 2.068, "O281": 2.107, "O212": 2.172, "O261": 2.322}, "iao_charge": 1.58, "iao_charge_in_the_clean_stack": 1.55}, {"atom": "O173", "bonds_angstrom": {"Si290": 1.621, "Si135": 1.645}, "bond_angles_degrees": [140.1], "iao_charge": -0.89, "iao_charge_in_the_clean_stack": -0.85}, {"atom": "Zr208", "bonds_angstrom": {"O200": 2.078, "O128": 2.084, "O273": 2.147, "O277": 2.151, "O286": 2.163, "O256": 2.204, "O125": 2.283}, "iao_charge": 1.64, "iao_charge_in_the_clean_stack": 1.59}, {"atom": "Hf176", "bonds_angstrom": {"O234": 2.026, "O128": 2.028, "O124": 2.079, "O238": 2.086, "O284": 2.177, "O212": 2.193}, "iao_charge": 1.54, "iao_charge_in_the_clean_stack": 1.53}], "new_bonds_angstrom": {"O124–Hf150": 2.42, "O173–Si290": 1.62, "Zr174–O273": 2.38, "O193–Zr283": 2.41, "O200–Zr216": 2.49, "O201–Si290": 1.61, "O252–Si290": 1.69, "O261–Hf268": 2.32, "O286–Si290": 1.64}, "broken_bonds_angstrom": {"Hf123–O193": 3.72, "O149–Hf268": 3.14, "O173–Zr208": 3.54, "Hf176–O200": 3.49, "O197–Zr216": 3.39, "O200–Hf255": 3.36, "Hf239–O273": 3.56}, "largest_move_of_a_host_atom_angstrom": {"within 5 Å": 1.42, "beyond": 1.27}, "included_correction_for_periodic_images_eV": 0.0, "near_atoms_angstrom": {"Si290": [0.0, 0.0, 0.0], "O201": [0.51, 0.95, -1.2], "O173": [-1.27, -0.92, -0.4], "O286": [-0.56, 0.9, 1.25], "O252": [1.43, -0.7, 0.55], "Si138": [1.45, 2.26, -0.92], "O139": [0.17, -2.93, 0.52], "Si135": [-2.63, -1.56, 0.28], "O164": [0.91, 3.0, 0.39], "Si269": [2.93, -1.28, 0.01], "Zr208": [-1.6, 0.11, 2.97], "Hf182": [0.44, 2.6, 2.28], "O262": [2.97, 1.78, -0.56], "O200": [-2.72, -1.26, 1.89], "O277": [-0.43, -1.69, 3.08], "O242": [2.9, -1.39, -1.61], "Zr230": [1.21, -2.65, 2.15], "O125": [0.44, 1.0, 3.51], "O256": [-3.32, 1.18, 2.1], "O265": [2.53, -1.72, 3.52], "O273": [-1.78, 1.75, 4.35], "O128": [-2.82, -0.56, 4.53], "Zr174": [0.31, 1.64, 5.48], "O197": [4.27, 1.55, 3.88], "O270": [2.07, 0.41, 5.64], "O142": [0.51, -2.85, 5.29], "Hf123": [2.24, -1.72, 5.53], "O193": [-0.8, 0.23, 6.38], "O284": [5.49, -1.31, 3.13], "Zr283": [-3.01, 1.06, 5.86], "O238": [-2.62, -3.03, 5.36], "Hf176": [-4.3, -1.88, 4.93], "Hf268": [4.03, 1.05, 5.79], "O218": [3.83, -3.02, 5.27], "O234": [-4.88, -3.63, 4.09], "O149": [-4.15, 2.62, 5.75], "O212": [-4.94, 0.02, 5.81], "O261": [3.86, -1.07, 6.73], "O244": [3.94, 3.07, 6.1], "O247": [2.11, -3.02, 7.31], "Hf204": [-0.61, -0.62, 8.24], "O124": [-4.6, -2.45, 6.91], "Hf141": [-5.14, 4.34, 5.98], "O281": [4.44, 1.18, 7.85]}}, "higher_forms_without_the_electronic_search": {"r²SCAN": [{"eV_higher": 0.32, "net_spin_moment_mu_B": 0, "new_bonds_angstrom": {"O173–Si290": 1.62, "O200–Zr216": 2.61, "O201–Si290": 1.62, "O252–Si290": 1.68, "O286–Si290": 1.64}, "broken_bonds_angstrom": {"O173–Zr208": 3.49, "Hf176–O200": 3.34, "O197–Zr216": 3.06, "O200–Hf255": 3.28, "Hf239–O273": 3.17, "Hf239–O286": 3.29}}, {"eV_higher": 0.97, "net_spin_moment_mu_B": 0, "new_bonds_angstrom": {"O139–Si290": 1.66, "O165–Zr274": 2.42, "O173–Si290": 1.66, "O201–Si290": 1.64, "O252–Si290": 1.7}}]}}, {"charge": "−1", "formation_energy_eV": {"HSE06": 4.9, "HISS": 5.32, "r²SCAN": 4.63}, "in_HSE06": {"net_spin_moment_mu_B": 1, "atoms": [{"atom": "Si290", "bonds_angstrom": {"O201": 1.699, "O173": 1.742, "O252": 1.755, "O139": 2.018}, "bond_angles_degrees": [77.1, 84.7, 91.3, 109.3, 115.4, 164.8], "iao_charge": 1.33}], "new_bonds_angstrom": {"O139–Si290": 2.02, "O173–Si290": 1.74, "O201–Si290": 1.7, "Hf239–O286": 2.07, "O252–Si290": 1.75}, "largest_move_of_a_host_atom_angstrom": {"within 5 Å": 0.81, "beyond": 0.46}, "hirshfeld_spins": {"Si290": 0.63}, "hyperfine_couplings_MHz": [{"atom": "Si290", "isotope": "Si-29", "isotropic": -1539.4, "principal_values": [-1640.9, -1490.0, -1487.2]}, {"atom": "O201", "isotope": "O-17", "isotropic": -136.3, "principal_values": [-157.7, -126.1, -125.0]}, {"atom": "O139", "isotope": "O-17", "isotropic": -82.0, "principal_values": [-106.1, -70.0, -69.8]}, {"atom": "O173", "isotope": "O-17", "isotropic": -66.6, "principal_values": [-80.0, -60.0, -59.7]}], "localised_orbitals": [{"eV": -0.28, "spin": "up", "filling": 1.0, "share_on_the_near_atoms": 0.95, "largest_shares": {"Si290": 0.57, "O139": 0.11, "O201": 0.1}}], "included_correction_for_periodic_images_eV": -0.08, "near_atoms_angstrom": {"Si290": [0.0, -0.68, -0.31], "O201": [0.26, 0.88, -0.92], "O252": [1.5, -0.63, 0.59], "O173": [-1.46, -0.69, 0.65], "O139": [0.2, -2.59, 0.32], "Si138": [1.22, 2.2, -0.81], "O286": [-1.22, 1.76, 1.56], "Si269": [2.95, -1.18, -0.07], "O164": [0.83, 3.07, 0.47], "Zr208": [-1.61, 0.27, 2.88], "O277": [-0.2, -1.41, 2.99], "Si135": [-2.78, -1.68, 0.99], "O262": [2.81, 1.87, -0.61], "Zr230": [1.38, -2.39, 2.14], "O242": [2.84, -1.41, -1.67], "Hf182": [0.27, 2.86, 2.37], "O200": [-2.68, -1.7, 2.67]}}, "change of HSE06's formation energy in a cell of twice the area, eV": -0.04, "higher_forms_without_the_electronic_search": {"HSE06": [{"eV_higher": 0.14, "net_spin_moment_mu_B": 1, "new_bonds_angstrom": {"O121–Hf239": 2.74, "O201–Si290": 1.65, "O252–Si290": 1.7, "O286–Si290": 1.68}}], "r²SCAN": [{"eV_higher": 0.17, "net_spin_moment_mu_B": 1, "new_bonds_angstrom": {"O121–Hf239": 2.79, "O201–Si290": 1.65, "O252–Si290": 1.71, "O286–Si290": 1.69}, "broken_bonds_angstrom": {"Hf239–O286": 3.17}}]}}, {"charge": "−2", "formation_energy_eV": {"HSE06": 5.71, "HISS": 6.42, "r²SCAN": 5.33}, "in_HSE06": {"net_spin_moment_mu_B": 0, "atoms": [{"atom": "Si290", "bonds_angstrom": {"O201": 1.654, "O252": 1.738}, "bond_angles_degrees": [96.5], "iao_charge": 0.94}], "new_bonds_angstrom": {"O201–Si290": 1.65, "Hf239–O286": 2.08, "O252–Si290": 1.74}, "largest_move_of_a_host_atom_angstrom": {"within 5 Å": 0.76, "beyond": 0.33}, "localised_orbitals": [{"eV": -0.92, "spin": "both", "filling": 1.0, "share_on_the_near_atoms": 0.96, "largest_shares": {"Si290": 0.65}}], "included_correction_for_periodic_images_eV": -0.38, "near_atoms_angstrom": {"Si290": [0.15, -0.4, -0.96], "O252": [1.4, -0.56, 0.24], "O201": [0.52, 1.14, -1.42], "O173": [-1.93, -0.82, 0.95], "O286": [-1.29, 1.64, 1.54], "O139": [0.14, -2.8, 0.48], "Si138": [1.37, 2.43, -0.92], "Si269": [2.89, -1.15, -0.12], "O164": [0.9, 2.95, 0.5], "Zr208": [-1.71, 0.06, 2.76], "O277": [-0.32, -1.57, 3.03], "Zr230": [1.24, -2.52, 2.11], "Hf182": [0.22, 2.71, 2.36], "O242": [2.95, -1.4, -1.73], "O262": [2.96, 2.13, -0.84], "Si135": [-3.1, -1.89, 1.2], "O200": [-2.92, -1.97, 2.9]}}, "change of HSE06's formation energy in a cell of twice the area, eV": -0.06}], "to_add_to_HSE06's_formation_energies_eV": {"with Si from amorphous SiO₂ that is in equilibrium with the element O": 8.58}, "agreement_of_the_functionals": {"formation_energies_of_one_sign": "3 of 3"}, "run_times": ["r²SCAN relaxation in our DFT code (289 atoms): 153 s on 16 vCPUs (AMD EPYC).", "search of the defect's forms with the learned potential PET-MAD, 2 runs (289 atoms): 361 to 459 s each on 16 vCPUs (AMD EPYC).", "r²SCAN single point with a search for lower states in our DFT code (289 atoms): 189 s on 32 vCPUs (AMD EPYC).", "r²SCAN rough single points on the proposed forms in our DFT code, 2 runs (289 atoms): 170 to 225 s each on 16 vCPUs (Intel Xeon 6975P-C).", "r²SCAN relaxation in our DFT code, 19 runs (289 atoms): 17 to 80 s each on one H100.", "relaxations with a learned potential, and not DFT, 3 runs (289 atoms): 10 to 14 s each on one shared H100.", "r²SCAN single point with a search for lower states in our DFT code, 3 runs (289 atoms): 19 to 30 s each on one H100.", "HSE06 relaxation in our DFT code (289 atoms): 484 s on 32 vCPUs (AMD EPYC).", "HSE06 single point with a search for lower states in our DFT code (289 atoms): 1,316 s on 32 vCPUs (AMD EPYC).", "HSE06 relaxation in our DFT code, 7 runs (289 to 578 atoms): 34 to 191 s each on one H100.", "HSE06 single point with a search for lower states in our DFT code, 4 runs (289 atoms): 59 to 174 s each on one H100.", "HISS single point with a search for lower states in our DFT code, 3 runs (289 atoms): 75 to 109 s each on one H100.", "HISS single point with a search for lower states in our DFT code (289 atoms): 1,552 s on 32 vCPUs (AMD EPYC).", "TASK single point with a search for lower states in our DFT code, 3 runs (289 atoms): 19 to 32 s each on one H100.", "TASK single point with a search for lower states in our DFT code (289 atoms): 173 s on 32 vCPUs (AMD EPYC).", "HSE06 relaxation in our DFT code (578 atoms): 70 s on one H200."]}